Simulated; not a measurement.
{"formula": "Sr8InGa2", "space_group": "C2/m", "property": "orbital make-up of the electronic states", "method": {"name": "r²SCAN, with Löwdin's projections of the states", "program": "our DFT code", "known_error": "In our tests on 61 crystals, our DFT code and VASP agreed within 0.05 eV on a centre and 1 point on a share nine times in ten, but another choice of orbitals often changes a share by 10 to 60% of itself, and typically moves a centre by 0.1 eV, or by 0.3 for an early metal's d and 0.7 for a metal's p."}, "notes": ["Our DFT code projects the states on free atoms' orbitals, made orthogonal by Löwdin's method, and our own script averages over energy, so counts and shares are approximate."], "caution": "The crystal's structure or ground state is in some doubt; see the notes after the results.", "structure": {"cell": {"a": 20.138, "b": 5.698, "c": 8.022, "beta": 109.66}, "sites": [["Sr", "4i", 0.0983, 0, 0.4563], ["Sr", "4i", 0.1727, 0, 0.9649], ["Sr", "4i", 0.2999, 0, 0.6863], ["Sr", "4i", 0.4665, 0, 0.2108], ["In", "2a", 0, 0, 0], ["Ga", "4i", 0.3178, 0, 0.3019]], "relaxed_in": "r²SCAN", "starting_structure": "a calculated one from the Alexandria database"}, "values": {"filled_shells": null, "shares_at_the_fermi_level_percent": null}, "ground_state": {"method": "r²SCAN", "program": "our DFT code", "energy_above_hull_meV_per_atom": 14, "magnetic_order": "ferromagnetic"}, "notes_on_the_results": {"notes": ["A run for this analysis departs from the ground state's: a moment differs by 0.98 μB. So one of the two isn't converged, or they are in different states. For that reason its figures, which follow, don't count as the crystal's values. Filled states per atom, of the shells that this analysis covers, with their centre, and in brackets their mean energies around the 10% and the 90% mark: In 5s, 1.7 electrons at −5.21 eV (−5.43 to −3.38); In 5p, 3.7 electrons at −1.05 eV (−2.17 to −0.42); Ga 4s, 1.7 electrons at −5.67 eV (−5.97 to −3.98); Ga 4p, 3.7 electrons at −1.01 eV (−2.13 to −0.45). Energies are from the Fermi level, and states are counted down to −17 eV. A shell may have gaps between its marks, and a little weight in a distant band can pull either one far out.", "A run for this analysis departs from the ground state's: a moment differs by 0.98 μB. So one of the two isn't converged, or they are in different states. For that reason its figures, which follow, don't count as the crystal's values. States at the Fermi level, per eV and per atom of each element: Sr 4d 0.301, In 5s 0.015, In 5p 0.125, Ga 4s 0.008 and Ga 4p 0.190. So the states there are 68% Sr 4d, 4% In 5p, 11% Ga 4p and 17% in other orbitals. The d shell of Sr is wide enough to take in part of its neighbours' states, so its share can be too high. All the states, of both spins, per eV and atom: 0.322 at the Fermi level. Below it they average 0.301 over 0.3 eV and 0.766 over 1.5 eV, and above it 0.732 and 0.967. Averaged over about 0.1 eV, the curve that gives those means has 0.565 at its own Fermi level, so the figures at the Fermi level depend much on how the states are smeared and sampled. Within 1.5 eV of the Fermi level, and averaged over about 0.1 eV, that density is highest (1.65) at −0.65 eV, and stays above half of that from −0.88 to −0.38 eV. It is lowest (0.21) at −0.25 eV.", "The remaining notes are on the crystal's structure and ground state.", "DFT often gives a metal weak moments that the real one lacks, so this one's may not be real."]}, "run_times": {"this_property": ["Our DFT code, r²SCAN single point with density of states, 8 runs (11 atoms, 1,296-point k-mesh for the density of states, spin-polarised): from 4.1 min (245 k-points) to 10 min (700 k-points) on 16 vCPUs (AMD EPYC), summing to 58 min.", "Of these, the runs added for the analysis of the shells (methods run: r²SCAN) used 7.6 vCPU-hours.", "Of these, the runs added for the analysis of the Fermi level (methods run: r²SCAN) used 7.9 vCPU-hours.", "A calculation may also rest on runs that weren't added for it."]}}